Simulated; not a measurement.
{"formula": "NiTe5", "space_group": "Cmmm", "property": "relaxed structure and formation energy", "method": {"name": "r²SCAN+rVV10", "program": "dft", "known_error": "On layered crystals in our tests, it missed measured formation enthalpies by 0.08 eV per atom and volumes by 1.9% on average. Its competing phases and elements may have used any of our builds. Put on one zero, their energies agreed within 0.13 meV per atom in nine of ten, but about one magnetic run in fifty ended in another state."}, "notes": ["A learned potential took the relaxation's first steps, and DFT finished it. No distortion of lower symmetry was looked for, except any that an order of spins or orbitals brings, so the crystal may be unstable against one.", "The values with spin–orbit coupling rest on a further run, with no atom moved and the spins started along c. All the others leave it out.", "The hull is built from a list of measured and predicted phases of these elements, in the same method. Most of those were relaxed by a learned potential and then loosely by DFT, which in a few left the potential's cell as it was.", "In our tests the cohesive energies of 22 transition metals missed by 0.4 eV per atom on average, and a compound carries its elements' errors in proportion.", "The states at the Fermi level are averaged over about 0.1 eV.", "A label such as Te1 counts that element's sites, in the structure's order.", "The formation energy is relative to ferromagnetic fcc Ni and trigonal Te.", "Our list of phases has no other structure of this formula, so none was compared."], "caution": "Some of these results are doubtful; see the notes after them.", "values": {"formation_energy_eV_per_atom": -0.005, "energy_above_hull_meV_per_atom": 118, "cohesive_energy_eV_per_atom": 2.91, "band_gap_eV": 0.0, "states_at_fermi_level_per_eV_per_atom": 0.38, "unenhanced_sommerfeld_coefficient_mJ_per_K2_per_mol_of_atoms": 0.89, "density_g_per_cm3": 6.57, "volume_Å3_per_atom": 29.37, "magnetic_order": "antiferromagnetic", "kind_of_order_is_decided_in_this_method": false, "net_moment_μB_per_formula_unit": 0.0, "formation_energy_with_spin_orbit_eV_per_atom": 0.0, "band_gap_with_spin_orbit_eV": 0.0, "states_at_fermi_level_with_spin_orbit_per_eV_per_atom": 0.4, "dimensions_of_bonding": 2, "is_polar": false, "nearest_neighbours_Å": {"Ni–Te": 2.59, "Te–Te": 2.98}, "neighbours": {"Ni": "6 Te (4 at 2.59 and 2 at 3.00 Å) [NiTe₆ octahedron, uneven bonds, angles 81 to 99°]", "Te1": "4 Te at 2.98 Å and 2 Ni at 3.00 Å", "Te2": "2 Ni at 2.59 Å (99° apart) and 2 Te at 3.05 Å", "Te3": "4 Te (2 at 2.98 and 2 at 3.05 Å)"}, "shortest_distances_of_other_pairs_Å": {"Ni–Ni": 3.93}, "lowest_mixture_of_other_formulas": [{"formula": "NiTe2", "space_group": "P-3m1", "share_of_atoms": 0.5, "formation_energy_eV_per_atom": -0.245, "structure_is_from": "the Materials Project"}, {"formula": "Te", "share_of_atoms": 0.5}], "energy_above_that_mixture_meV_per_atom": 118}, "structure": {"cell": {"a": 3.927, "b": 14.977, "c": 5.992}, "sites": [["Ni", "2a", 0, 0, 0], ["Te", "2d", 0, 0, 0.5], ["Te", "4i", 0, 0.3872, 0], ["Te", "4j", 0, 0.3506, 0.5]], "relaxed_in": "r²SCAN+rVV10", "before_relaxation": {"source": "a calculated one from the Alexandria database", "space_group": "Cmmm", "cell": {"a": 3.996, "b": 14.983, "c": 6.065}, "sites": [["Ni", "2a", 0, 0, 0], ["Te", "2d", 0, 0, 0.5], ["Te", "4i", 0, 0.3881, 0], ["Te", "4j", 0, 0.3509, 0.5]]}}, "notes_on_the_results": {"notes": ["Through its 6 Te, Ni shares edges with 2 Ni, and corners with 2 Ni (Ni–Te–Ni 180°).", "The strongest bonds, judged by their lengths, form layers, and the shortest contact between those is Te–Te at 3.60 Å.", "The magnetic order is undecided, since the lowest states are too close to rank with confidence. DFT often gives a metal weak moments that the real one lacks, so this one's may not be real."]}, "run_times": {"relaxation_and_ground_state": ["The learned potential PET-OMat, first guess at the structure, which DFT may not use (6 atoms): 12 s on 4 vCPUs (AMD EPYC).", "r²SCAN+rVV10 single point, 11 runs (6 atoms): from 8 s (200 k-points, light settings) to 33 s (270 k-points, spin-polarised, light settings) on 4 vCPUs (Intel Xeon), summing to 3.6 min.", "r²SCAN+rVV10 single point, 7 runs (spin-polarised, light settings): from 9 s (12 atoms, 100 k-points) to 28 s (24 atoms, 72 k-points) on 16 vCPUs (AMD EPYC), summing to 1.8 min.", "r²SCAN+rVV10 relaxation, 7 runs: from 11 s (6 atoms, 240 k-points, 9 steps) to 42 s (6 atoms, 560 k-points, spin-polarised, 8 steps) on 16 vCPUs, summing to 3.0 min.", "r²SCAN+rVV10 single point with band energies (12 atoms, 280 k-points, bands at 211 k-points, spin-polarised): 53 s on 16 vCPUs (AMD EPYC).", "r²SCAN+rVV10 single point with density of states (12 atoms, 54 k-points, 432-point k-mesh for the density of states, spin-polarised): 21 s on 16 vCPUs (AMD EPYC).", "r²SCAN+rVV10+SOC single point with density of states (12 atoms, 54 k-points, 432-point k-mesh for the density of states): 78 s on 16 vCPUs (AMD EPYC).", "Together these used 2.2 vCPU-hours."]}}